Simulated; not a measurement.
{"formula": "CaLa2CBi", "space_group": "P4/mmm", "property": "plasma frequency and Fermi velocity", "method": {"name": "r²SCAN+rVV10", "program": "The DFT code and BoltzTraP2 26.3.1", "known_error": "In our tests on 28 metals, its plasma frequencies missed the measured ones by 13% in the median and were mostly too high, most of all in the magnets Fe and FeSn, at 1.7 and 2.6 times the measured."}, "notes": ["BoltzTraP2 interpolated the bands from 150 irreducible k-points. The sums over the Fermi surface are at 300 K, without spin–orbit coupling. The plasma frequency is Drude's, unscreened. All electrons are taken to have one mean free path λ, which isn't calculated. Correlations that make electrons heavier are left out."], "structure": {"cell": {"a": 5.207, "c": 5.024}, "sites": [["Ca", "1a", 0, 0, 0], ["La", "2e", 0, 0.5, 0.5], ["C", "1b", 0, 0, 0.5], ["Bi", "1c", 0.5, 0.5, 0]], "relaxed_in": "r²SCAN+rVV10", "starting_structure": "a calculated one from the Alexandria database"}, "values": {"plasma_frequency_eV": 3.03, "rms_fermi_velocity_1e5_m_per_s": 4.49, "resistivity_times_mean_free_path_1e-16_ohm_m2": 24.7, "lowest_plasma_frequency_eV": 2.87, "highest_plasma_frequency_eV": 3.34, "resistivity_times_mean_free_path_along_best_axis_1e-16_ohm_m2": 22.5, "resistivity_times_mean_free_path_along_worst_axis_1e-16_ohm_m2": 25.9}, "ground_state": {"method": "r²SCAN+rVV10", "program": "dft", "energy_above_hull_meV_per_atom": 30, "magnetic_order": "none"}, "notes_on_the_results": {"notes": ["The plasma frequency is 2.87 eV in the ab plane and 3.34 along c, with a root mean square of 3.03. On their own k-mesh, these sums have 0.48 states per eV and atom at the Fermi level.", "The resistivity times λ is 25.9 × 10⁻¹⁶ Ω m² in the ab plane and 22.5 along c, with a harmonic mean of 24.7."]}, "run_times": {"this_property": ["r²SCAN+rVV10 single point with band energies, 2 runs (5 atoms, 320 k-points): 10 s (bands at 70 k-points) and 12 s (bands at 150 k-points) on 4 vCPUs (AMD EPYC).", "r²SCAN+rVV10 single point with band energies (5 atoms, 320 k-points, bands at 320 k-points): 10 s on 16 vCPUs (AMD EPYC).", "BoltzTraP2, band interpolation and Boltzmann transport, 2 runs (5 atoms, 8 bands): 5 s (70 irreducible k-points) and 5 s (150 irreducible k-points) on 4 vCPUs (AMD EPYC).", "Together these used 4.8 vCPU-minutes."]}}